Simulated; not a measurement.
{"formula": "MoCrPt6", "space_group": "P4/mmm", "property": "relaxed structure and formation energy", "method": {"name": "r²SCAN", "program": "our DFT code", "known_error": "On magnetic metals in our tests, it missed measured formation enthalpies by 0.08 eV per atom and volumes by 2% on average. Its competing phases and elements may have used any of our builds. Put on one zero, their energies agreed within 0.13 meV per atom in nine of ten, but about one magnetic run in fifty ended in another state."}, "notes": ["A learned potential took the relaxation's first steps, and DFT finished it. No distortion of lower symmetry was looked for, except any that an order of spins or orbitals brings, so the crystal may be unstable against one.", "The values with spin–orbit coupling rest on a further run, with no atom moved and the spins started along c. All the others leave it out. In our tests on six compounds, our DFT code and VASP differed by 0.01 eV per atom on average in the coupling's effect on the formation energy.", "The hull is built from a list of measured and predicted phases of these elements, in the same method. Most of those were relaxed by a learned potential and then loosely by DFT, which in a few left the potential's cell as it was.", "In our tests the cohesive energies of 22 transition metals missed by 0.4 eV per atom on average, and a compound carries its elements' errors in proportion.", "The states at the Fermi level are averaged over about 0.1 eV.", "A label such as Pt1 counts that element's sites, in the structure's order.", "The formation energy is relative to bcc Mo, antiferromagnetic bcc Cr and fcc Pt.", "Our list of phases has no other structure of this formula, so none was compared.", "r²SCAN puts the magnetic metals Cr, Fe and Co too low in energy beside many of their compounds, so one that has been made can seem unstable, most of all where that element is among its competing phases. In our tests, the formation energies of CoSb, Co₂P, Zr₂Co, HfCo₂, FeGe, FeSi and Cr₃Si lay about 0.1 to 0.2 eV per atom above measured ones, but those of Pt's alloys with Cr or Fe (CrPt₃, FePt, FePt₃ and Fe₃Pt) lay about as far below.", "r²SCAN can give a metal moments that are too large, or that the real one lacks, and can choose the wrong order."], "values": {"formation_energy_eV_per_atom": -0.305, "energy_above_hull_meV_per_atom": 25, "cohesive_energy_eV_per_atom": 5.7, "band_gap_eV": 0.0, "states_at_fermi_level_per_eV_per_atom": 0.71, "unenhanced_sommerfeld_coefficient_mJ_per_K2_per_mol_of_atoms": 1.68, "density_g_per_cm3": 18.12, "volume_Å3_per_atom": 15.11, "magnetic_order": "ferromagnetic", "kind_of_order_is_decided_in_this_method": true, "net_moment_μB_per_formula_unit": 4.66, "formation_energy_with_spin_orbit_eV_per_atom": -0.289, "band_gap_with_spin_orbit_eV": 0.0, "states_at_fermi_level_with_spin_orbit_per_eV_per_atom": 0.74, "dimensions_of_bonding": 3, "is_polar": false, "nearest_neighbours_Å": {"Mo–Pt": 2.75, "Pt–Pt": 2.75, "Cr–Pt": 2.77}, "neighbours": {"Mo": "12 Pt (8 at 2.75 and 4 at 2.77 Å) [cuboctahedron]", "Cr": "12 Pt (4 at 2.77 and 8 at 2.80 Å) [cuboctahedron]", "Pt1": "8 Pt at 2.75 Å and 4 Mo at 2.77 Å [cuboctahedron]", "Pt2": "4 Cr at 2.77 Å and 8 Pt at 2.80 Å [cuboctahedron]", "Pt3": "2 Mo at 2.75 Å, 8 Pt (2 at 2.75, 4 at 2.77 and 2 at 2.80 Å) and 2 Cr at 2.80 Å [cuboctahedron]"}, "shortest_distances_of_other_pairs_Å": {"Mo–Mo": 3.92, "Cr–Cr": 3.92, "Mo–Cr": 3.93}, "lowest_mixture_of_other_formulas": [{"formula": "MoPt4", "space_group": "I4/m", "share_of_atoms": 0.625, "formation_energy_eV_per_atom": -0.279, "structure_is_by_analogy": true}, {"formula": "CrPt2", "space_group": "I4/mmm", "share_of_atoms": 0.375, "formation_energy_eV_per_atom": -0.413, "structure_is_from": "our own calculations"}], "energy_above_that_mixture_meV_per_atom": 25}, "structure": {"cell": {"a": 3.919, "c": 7.868}, "sites": [["Mo", "1a", 0, 0, 0], ["Cr", "1b", 0, 0, 0.5], ["Pt", "1c", 0.5, 0.5, 0], ["Pt", "1d", 0.5, 0.5, 0.5], ["Pt", "4i", 0, 0.5, 0.2461]], "relaxed_in": "r²SCAN", "before_relaxation": {"source": "a calculated one from the Alexandria database", "space_group": "P4/mmm", "cell": {"a": 3.947, "c": 7.906}, "sites": [["Mo", "1a", 0, 0, 0], ["Cr", "1b", 0, 0, 0.5], ["Pt", "1c", 0.5, 0.5, 0], ["Pt", "1d", 0.5, 0.5, 0.5], ["Pt", "4i", 0, 0.5, 0.2473]]}}, "run_times": {"relaxation_and_ground_state": ["The learned potential PET-OMat, first guess at the structure, which DFT may not use (8 atoms): 8 s on 4 vCPUs (AMD EPYC).", "Our DFT code, r²SCAN single point, 11 runs (spin-polarised): from 8 s (8 atoms, 64 k-points) to 72 s (16 atoms, 196 k-points, light settings) on 4 vCPUs (AMD EPYC), summing to 5.5 min.", "Our DFT code, r²SCAN single point, 5 runs (spin-polarised): from 17 s (16 atoms, 192 k-points, light settings) to 50 s (32 atoms, 196 k-points) on 16 vCPUs (AMD EPYC), summing to 2.6 min.", "Our DFT code, r²SCAN relaxation, 3 runs (spin-polarised, 4 steps): from 10 s (8 atoms, 294 k-points) to 57 s (32 atoms, 98 k-points) on 16 vCPUs (AMD EPYC), summing to 88 s.", "Our DFT code, r²SCAN single point with band energies (8 atoms, 784 k-points, bands at 186 k-points, spin-polarised): 16 s on 16 vCPUs (AMD EPYC).", "Our DFT code, r²SCAN single point with density of states (8 atoms, 144 k-points, 1,152-point k-mesh for the density of states, spin-polarised): 27 s on 4 vCPUs (AMD EPYC).", "Our DFT code, r²SCAN+SOC single point with density of states (8 atoms, 144 k-points, 1,152-point k-mesh for the density of states): 25 s on 16 vCPUs (AMD EPYC).", "Together these used 1.7 vCPU-hours."]}}